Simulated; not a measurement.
{"formula": "Sc9Al3O2", "space_group": "P-3m1", "property": "magnetic moments under pressure", "method": {"name": "r²SCAN, from cells of slightly less and more volume with the shape and atoms relaxed, at 0 K", "program": "dft", "known_error": "In our tests of r²SCAN on three strongly magnetic metals, the net moment's fall with pressure was within 12% of the measured one in two of them, but three times too small in YFe₂, and in 29 crystals whose d ln m/d ln V was 1 or more, another meta-GGA found no magnetic order in half, and typically differed by a factor of two in the rest."}, "caution": "The crystal's structure or ground state is in some doubt; see the notes after the results.", "structure": {"cell": {"a": 6.226, "c": 7.624}, "sites": [["Sc", "3e", 0.5, 0, 0], ["Sc", "6i", 0.1663, 0.8337, 0.333], ["Al", "1a", 0, 0, 0], ["Al", "2d", "1/3", "2/3", 0.6658], ["O", "2d", "1/3", "2/3", 0.1614]], "relaxed_in": "r²SCAN", "starting_structure": "a calculated one from the Alexandria database"}, "values": {"log_moment_slope_with_log_volume": 0.98, "hydrostatic_bulk_modulus_GPa": 91.5}, "ground_state": {"method": "r²SCAN", "program": "dft", "energy_above_hull_meV_per_atom": 18, "magnetic_order": "ferromagnetic"}, "notes_on_the_results": {"notes": ["With 2% less and more volume (steps of 0.02 in ln V), and the shape and atoms relaxed, in the same magnetic order, the pressure changes by +1.90 and −1.76 GPa, which is a bulk modulus of 91.5 GPa. Each 1% of volume changes a by 0.33% and c by 0.33%.", "The integral of the spin density's size, which is 0.27 μB per atom, changes by −1.86% when squeezed and by +2.07% when stretched, so d ln m/d ln V is 0.98. The net moment changes by −0.060 and +0.067 μB per formula unit.", "The remaining notes are on the crystal's structure and ground state.", "DFT often gives a metal weak moments that the real one lacks, so this one's may not be real."]}, "run_times": {"this_property": ["r²SCAN relaxation in a fixed cell, 5 runs (14 atoms, 448 k-points, spin-polarised): from 25 s (1 step) to 55 s (4 steps) on 16 vCPUs (AMD EPYC), summing to 3.2 min."]}}